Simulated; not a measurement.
{"formula": "Sc5Mn", "space_group": "C2/m", "property": "relaxed structure and formation energy", "method": {"name": "r²SCAN", "program": "dft", "known_error": "On magnetic metals in our tests, it missed measured formation enthalpies by 0.08 eV per atom and volumes by 2% on average. Its competing phases and elements may have used any of our builds. Put on one zero, their energies agreed within 0.13 meV per atom in nine of ten, but about one magnetic run in fifty ended in another state."}, "notes": ["A learned potential took the relaxation's first steps, and DFT finished it. No distortion of lower symmetry was looked for, except any that an order of spins or orbitals brings, so the crystal may be unstable against one.", "The hull is built from a list of measured and predicted phases of these elements, in the same method. Most of those were relaxed by a learned potential and then loosely by DFT, which in a few left the potential's cell as it was.", "In our tests the cohesive energies of 22 transition metals missed by 0.4 eV per atom on average, and a compound carries its elements' errors in proportion.", "The states at the Fermi level are averaged over about 0.1 eV.", "A label such as Sc1 counts that element's sites, in the structure's order.", "Our list of phases has no other structure of this formula, so none was compared.", "r²SCAN can give a metal moments that are too large, or that the real one lacks, and can choose the wrong order."], "structure": {"cell": {"a": 11.254, "b": 3.49, "c": 7.518, "beta": 110.18}, "sites": [["Sc", "2a", 0, 0, 0], ["Sc", "4i", 0.3327, 0, 0.1905], ["Sc", "4i", 0.3543, 0, 0.6459], ["Mn", "2c", 0, 0, 0.5]], "relaxed_in": "r²SCAN", "before_relaxation": {"source": "a calculated one from the Alexandria database", "space_group": "C2/m", "cell": {"a": 11.145, "b": 3.275, "c": 7.661, "beta": 111.27}, "sites": [["Sc", "2a", 0, 0, 0], ["Sc", "4i", 0.3371, 0, 0.2174], ["Sc", "4i", 0.3681, 0, 0.6323], ["Mn", "2c", 0, 0, 0.5]]}}, "values": {"formation_energy_eV_per_atom": 0.023, "energy_above_hull_meV_per_atom": 58, "cohesive_energy_eV_per_atom": 3.87, "band_gap_eV": 0.0, "states_at_fermi_level_per_eV_per_atom": 0.82, "unenhanced_sommerfeld_coefficient_mJ_per_K2_per_mol_of_atoms": 1.94, "density_g_per_cm3": 3.35, "volume_Å3_per_atom": 23.1, "magnetic_order": "antiferromagnetic", "kind_of_order_is_decided_in_this_method": true, "net_moment_μB_per_formula_unit": 0.0, "dimensions_of_bonding": 3, "is_polar": false, "nearest_neighbours_Å": {"Sc–Mn": 2.86, "Sc–Sc": 3.13}, "neighbours": {"Sc1": "12 Sc at 3.13 to 3.52 Å", "Sc2": "2 Mn at 3.00 Å and 11 Sc at 3.24 to 3.52 Å", "Sc3": "2 Mn at 2.86 Å and 10 Sc at 3.13 to 3.49 Å", "Mn": "8 Sc (4 at 2.86 and 4 at 3.00 Å) [cube]"}, "shortest_distances_of_other_pairs_Å": {"Mn–Mn": 3.49}, "lowest_mixture_of_other_formulas": [{"formula": "Sc", "share_of_atoms": 0.75}, {"formula": "ScMn2", "space_group": "Fd-3m", "share_of_atoms": 0.25, "formation_energy_eV_per_atom": -0.138, "structure_is_by_analogy": true}], "energy_above_that_mixture_meV_per_atom": 58}, "notes_on_the_results": {"notes": ["The formation energy is relative to hcp Sc (ferromagnetic in r²SCAN, unlike the real metal; the moments lower that metal by about 40 meV per Sc atom) and antiferromagnetic δ-Mn (lower in r²SCAN than its usual form)."]}, "run_times": {"relaxation_and_ground_state": ["The learned potential PET-OMat, first guess at the structure, which DFT may not use (6 atoms): 8 s on 4 vCPUs (Intel Xeon).", "r²SCAN single point (6 atoms, 81 k-points, spin-polarised): 12 s on 4 vCPUs (AMD EPYC).", "r²SCAN single point, 18 runs (spin-polarised): from 11 s (6 atoms, 392 k-points, light settings) to 2.8 min (24 atoms, 120 k-points, light settings) on 16 vCPUs, summing to 13 min.", "r²SCAN relaxation, 3 runs (spin-polarised): from 16 s (6 atoms, 288 k-points, 2 steps) to 37 s (12 atoms, 144 k-points, 5 steps) on 16 vCPUs (AMD EPYC), summing to 82 s.", "r²SCAN single point (6 atoms, 392 k-points, spin-polarised, light settings): 91 s on 16 vCPUs (AMD EPYC).", "r²SCAN single point with band energies (12 atoms, 400 k-points, bands at 236 k-points, spin-polarised): 60 s on 16 vCPUs (AMD EPYC).", "Together these used 4.5 vCPU-hours."]}}